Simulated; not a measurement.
{"material": "amorphous Hf₀.₉Be₀.₁O₁.₉ on 4H-SiC", "family": "amorphous insulators on GaN and silicon carbide", "design": {"channel": "4H-SiC", "host": "Hf", "guest": "Be", "share": 0.1, "nitrogen": 0}, "what": "band alignment of amorphous Hf₀.₉Be₀.₁O₁.₉ on 4H-SiC(0001)", "method": "The line-up is the mean of 10 stacks in r²SCAN, and the insulator's edges are the median of 6 vibrating cells in dielectric-dependent PBE0. All were quenched with the learned potential PET-MAD. The channel's edges are HSE06's, with spin–orbit coupling. The code is our DFT code, but for the channel's lattice and spin–orbit shift and the permittivity, which are VASP's. The interfaces are abrupt, with no interlayer. A stack has a gap if r²SCAN gives it over 0.3 eV at its one k-point. The others are averaged in, and the barriers are unsound if they are the majority. The optical permittivity is from r²SCAN in VASP.", "check_against_measurements": {"summary": "Barriers for holes were compared with 18 photoemission values from three groups, mostly of simple oxides on GaN. A change of insulator within one group's values was 0.63 eV off, against 1.03 eV for predicting no change, but among the metal oxides alone it was hardly better than predicting no change. Barriers for electrons failed the same check (1.6 eV off, no better than no change), and oxynitrides, the interface's own dipole and the other properties are unchecked.", "properties": {"barrier for holes": {"bar": "missed, with an error in a change of 0.63 eV, where 0.5 was allowed and predicting no change gives 1.03", "least_change_taken_as_resolved": "0.65 eV"}}, "failed": {"barrier for electrons": "an error in a change of 1.63 eV, against a bar of 0.50 and 1.60 for predicting no change"}}, "known_limit": "Against 12 measured cases on GaN and SiC, ten of this method's conduction edges were within about 0.8 eV, as often high as low. MgO's was about 3 eV too low, and that of an oxide of Al and Ti 1.5 eV too high. So a change in the barrier for electrons between insulators was no better than predicting none.", "caveats": ["By our own rule, a cell is partly crystallised if its cations' strongest Bragg peak is over half a perfect crystal's. Glassy ones have 0.15 to 0.4 of it, and some lie between.", "The hybrid's gaps of these glasses can miss those of real films by about 2 eV either way. Silica's is 9.9 eV against a measured 8.9 (Afanas'ev and Stesmans, 2000), and MgO's barriers on GaN are 2.3 eV for holes and 0.1 for electrons, against a measured 1.2 and 2.8 (Supardan and colleagues, 2019)."], "against_photoemission": "This very pair wasn't compared. In the check's HfO₂ on 4H-SiC, the insulator's conduction edge over the channel's valence edge is 0.23 eV above one group's measured value, and the barrier for holes is 0.57 eV above one group's measured value. This design may miss by another amount.", "percent_of_stacks_with_a_gap": 100.0, "channel_gap_ev": 3.137, "values": {"electron_barrier_ev": 0.792, "hole_barrier_ev": 2.161, "insulator_gap_ev": 6.09, "density_g_cm3": 8.677, "optical_permittivity": 4.066}, "standard_errors_of_sampling": {"electron_barrier_ev": 0.099, "hole_barrier_ev": 0.083, "insulator_gap_ev": 0.094, "density_g_cm3": 0.09, "optical_permittivity": 0.056}, "partly_crystallised_but_counted_with_the_rest": {"stacks": "1 of 10", "cells_of_the_glass": "0 of 6"}, "definitions": "The barrier for holes is the channel's valence edge less the insulator's, and that for electrons is the insulator's conduction edge less the channel's. By our own rule, the glass's valence edge passes over one filled level for every 20 anions, which in oxides usually puts it 0.2 to 0.7 eV under the highest, and with nitrogen can put it further. Its conduction edge passes over up to as many empty levels that are spread over fewer than ten atoms.", "run_times": ["r²SCAN and HSE06 on the channel's crystal in our DFT code (8 atoms): 8 s on 16 vCPUs (Intel Xeon).", "melt, quench and vibrations of the glass with PET-MAD, 6 runs (104 atoms): 2,281 to 2,843 s each on 4 vCPUs (AMD EPYC).", "r²SCAN relaxation of the glass in our DFT code, 6 runs (104 atoms): 133 to 531 s each on 16 vCPUs (AMD EPYC).", "levels of the glass in our DFT code, once with HSE06 and twice with dielectric-dependent PBE0, 6 runs (104 atoms): 481 to 760 s each on 16 vCPUs (AMD EPYC).", "melt and quench of the insulator on the channel with PET-MAD, 10 runs (273 atoms): 1,075 to 2,692 s each on 16 vCPUs (AMD EPYC).", "r²SCAN relaxation of the stack in our DFT code, 10 runs (369 atoms): 225 to 650 s each on 16 vCPUs (AMD EPYC, Intel Xeon)."]}